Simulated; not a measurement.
{"formula": "Rb2NaPbF6", "space_group": "I4/m", "property": "magnetic ground state among collinear orders", "method": {"name": "r²SCAN", "program": "dft", "known_error": "On insulators without a U in our tests, it told rightly whether a magnet has a net moment or is an antiferromagnet in 124 of 135, missed measured ordered moments by 0.4 μB on average, and gave an order to 9 of 22 that really have none. Its competing phases and elements may have used any of our builds. Put on one zero, their energies agreed within 0.13 meV per atom in nine of ten, but about one magnetic run in fifty ended in another state."}, "notes": ["The moments are spins alone, and a site's is that within a sphere whose radius is about 0.4 of its atom's shortest bond.", "A label such as F1 counts that element's sites, in the structure's order.", "The values with spin–orbit coupling rest on a further run, with no atom moved and the spins started along c. All the others leave it out."], "caution": "Some of these results are doubtful; see the notes after them.", "structure": {"cell": {"a": 6.266, "c": 9.022}, "sites": [["Rb", "4d", 0, 0.5, 0.25], ["Na", "2a", 0, 0, 0], ["Pb", "2b", 0, 0, 0.5], ["F", "4e", 0, 0, 0.252], ["F", "8h", 0.2101, 0.2928, 0]], "relaxed_in": "r²SCAN", "starting_structure": "a calculated one from the Open Quantum Materials Database"}, "values": {"magnetic_order": "antiferromagnetic", "kind_of_order_is_decided_in_this_method": true, "net_moment_μB_per_formula_unit": 0.0, "site_moments_μB": {"Pb": [0.17, -0.17], "F1": [0.1, -0.1], "F2": [0.1, -0.1]}, "with_spin_orbit": {"sizes_of_spin_moments_μB": {"Pb": 0.17}}, "without_it_on_the_same_k_points": {"sizes_of_spin_moments_μB": {"Pb": 0.17}}, "list_of_orders": [{"order": "the ground state's order (spins opposed in none of the Pb–Pb pairs at 6.27 Å and all at 6.32 Å)", "energy_meV_per_magnetic_atom": -2.1}, {"order": "spins opposed in all of the Pb–Pb pairs at 6.27 Å and half at 6.32 Å", "energy_meV_per_magnetic_atom": -2.0}, {"order": "spins opposed in half of the Pb–Pb pairs at 6.27 Å and half at 6.32 Å", "energy_meV_per_magnetic_atom": -1.6}, {"order": "parallel spins", "energy_meV_per_magnetic_atom": 0}]}, "ground_state": {"method": "r²SCAN", "program": "dft", "energy_above_hull_meV_per_atom": 41}, "notes_on_the_results": {"notes": ["By their coarse meshes of k-points, the list's energies can be several meV off.", "Spins are parallel out to 3.16 Å, and opposed in all of the F1–F2 pairs at 3.20 Å and in none of the F2–F2 pairs at 3.70 Å. With its spins parallel, the net moment is 1.00 μB per formula unit, which counts the spin outside the spheres too.", "This is the lowest state found from five collinear starts. The list's distances and energies, per Pb or F atom, are from rougher runs with fewer k-points, on the structure relaxed from parallel spins. With the full k-points, and relaxed only where that promised a gain, this state lies 2.1 meV per Pb or F atom below parallel spins. Relaxing this order promised next to no gain, so its structure is the one to which the parallel start relaxed. The list leaves out the state without moments, which lies at +11.9. In the list, the state at 0 is a metal.", "In r²SCAN, a gap as narrow as this crystal's is often half the real one, or less.", "By the formula's charges, its Pb has a partly filled s shell, so in the real crystal those ions may split into two valences, and have no moments. In our tests the lowest forms of BaBiO₃, SrBiO₃ and BiO₂ had two Bi sites and no moments."]}}